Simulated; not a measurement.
{"formula": "Cs2UAsSe6", "space_group": "P-3m1", "property": "relaxed structure and formation energy", "method": {"name": "r²SCAN+rVV10", "program": "dft", "known_error": "On compounds of Pa to Cm in our tests, with or without rVV10, it missed over 50 measured formation enthalpies by 0.07 to 0.08 eV per atom and 147 volumes by 2.2% on average. Its competing phases and elements may have used any of our builds. Put on one zero, their energies agreed within 0.13 meV per atom in nine of ten, but about one magnetic run in fifty ended in another state."}, "notes": ["A learned potential took the relaxation's first steps, and DFT finished it. No distortion of lower symmetry was looked for, except any that an order of spins or orbitals brings, so the crystal may be unstable against one.", "The values with spin–orbit coupling rest on a further run, with no atom moved. All the others leave it out. With Pa to Cm we haven't tested the coupling's effect on the formation energy against measurement, and it can differ much between functionals and between programs.", "The hull is built from a list of measured and predicted phases of these elements, in the same method. Most of those were relaxed by a learned potential and then loosely by DFT, which in a few left the potential's cell as it was.", "In our tests the cohesive energies of Th to Cm missed by up to 1 eV per atom.", "The states at the Fermi level are averaged over about 0.1 eV.", "The formation energy is relative to bcc Cs, α-U, grey As and trigonal Se.", "Our list of phases has no other structure of this formula, so none was compared.", "Uranium has no stable isotope, so this crystal is radioactive."], "structure": {"cell": {"a": 7.502, "c": 6.403}, "sites": [["Cs", "2d", "1/3", "2/3", 0.2638], ["U", "1a", 0, 0, 0], ["As", "1b", 0, 0, 0.5], ["Se", "6i", 0.1645, 0.8355, 0.7449]], "relaxed_in": "r²SCAN+rVV10", "before_relaxation": {"source": "a calculated one from the Alexandria database", "space_group": "P-3m1", "cell": {"a": 7.745, "c": 6.601}, "sites": [["Cs", "2d", "1/3", "2/3", 0.2713], ["U", "1a", 0, 0, 0], ["As", "1b", 0, 0, 0.5], ["Se", "6i", 0.1589, 0.8411, 0.7478]]}}, "values": {"formation_energy_eV_per_atom": -0.953, "energy_above_hull_meV_per_atom": 106, "cohesive_energy_eV_per_atom": 3.64, "band_gap_eV": 0.0, "states_at_fermi_level_per_eV_per_atom": 0.29, "unenhanced_sommerfeld_coefficient_mJ_per_K2_per_mol_of_atoms": 0.68, "density_g_per_cm3": 5.6, "volume_Å3_per_atom": 31.21, "magnetic_order": "none", "formation_energy_with_spin_orbit_eV_per_atom": -0.976, "band_gap_with_spin_orbit_eV": 0.0, "states_at_fermi_level_with_spin_orbit_per_eV_per_atom": 0.33, "dimensions_of_bonding": 3, "is_polar": false, "nearest_neighbours_Å": {"As–Se": 2.65, "U–Se": 2.69, "Cs–Se": 3.75}, "neighbours": {"Cs": "12 Se (6 at 3.75, 3 at 3.78 and 3 at 3.98 Å) [CsSe₁₂ anticuboctahedron]", "U": "6 Se at 2.69 Å and 2 As at 3.20 Å", "As": "6 Se at 2.65 Å and 2 U at 3.20 Å", "Se": "1 As at 2.65 Å, 1 U at 2.69 Å and 4 Cs (2 at 3.75, 1 at 3.78 and 1 at 3.98 Å)"}, "lowest_mixture_of_other_formulas": [{"formula": "CsU2Se6", "space_group": "Immm", "share_of_atoms": 0.45, "formation_energy_eV_per_atom": -1.38, "structure_is_from": "our own calculations"}, {"formula": "CsAsSe3", "space_group": "P2_1", "share_of_atoms": 0.25, "formation_energy_eV_per_atom": -0.619, "structure_is_from": "Alexandria"}, {"formula": "Cs3AsSe4", "space_group": "Pnma", "share_of_atoms": 0.2, "formation_energy_eV_per_atom": -1.036, "structure_is_from": "the Materials Project"}, {"formula": "CsAsSe2", "space_group": "P2_1/c", "share_of_atoms": 0.1, "formation_energy_eV_per_atom": -0.763, "structure_is_from": "the Materials Project"}], "energy_above_that_mixture_meV_per_atom": 106}, "notes_on_the_results": {"notes": ["Through its 6 Se, U shares faces with 2 As. Through its 6 Se, As shares faces with 2 U. That count leaves out Cs.", "No moments survive from a start with parallel spins."]}, "run_times": {"relaxation_and_ground_state": ["The learned potential PET-OMat, first guess at the structure, which DFT may not use (10 atoms): 7 s on 4 vCPUs (Intel Xeon).", "r²SCAN+rVV10 single point, 2 runs (10 atoms): 19 s (162 k-points, light settings) and 27 s (36 k-points, spin-polarised) on 4 vCPUs (Intel Xeon).", "r²SCAN+rVV10 single point, 2 runs (10 atoms): 12 s (384 k-points) and 12 s (162 k-points, spin-polarised, light settings) on 16 vCPUs (Intel Xeon).", "r²SCAN+rVV10 relaxation (10 atoms, 150 k-points, 5 steps): 59 s on 16 vCPUs (Intel Xeon).", "r²SCAN+rVV10 single point with band energies (10 atoms, 162 k-points, bands at 102 k-points): 19 s on 16 vCPUs (Intel Xeon).", "r²SCAN+rVV10 single point with density of states (10 atoms, 80 k-points, 640-point k-mesh for the density of states): 16 s on 16 vCPUs (Intel Xeon).", "r²SCAN+rVV10+SOC single point with density of states (10 atoms, 80 k-points, 640-point k-mesh for the density of states): 38 s on 16 vCPUs (Intel Xeon).", "Together these used 45 vCPU-minutes."]}}